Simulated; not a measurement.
{"formula": "AcCoPaO5", "space_group": "C2/c", "property": "relaxed structure and formation energy", "method": {"name": "r²SCAN+U (U = 2.3 eV on Co)", "program": "dft", "known_error": "On oxides and halides with a U in our tests, it missed measured formation enthalpies by 0.03 eV per atom and volumes by 1% on average."}, "notes": ["A learned potential took the relaxation's first steps, and DFT finished it. No distortion of lower symmetry was looked for, except any that an order of spins or orbitals brings, so the crystal may be unstable against one.", "The values with spin–orbit coupling rest on a further run, with no atom moved and the spins started along c. All the others leave it out. With Pa to Cm we haven't tested the coupling's effect on the formation energy against measurement, and it can differ much between functionals and between programs.", "The hull is built from a list of measured and predicted phases of these elements, in the same method. Most of those were relaxed by a learned potential and then loosely by DFT, which in a few left the potential's cell as it was.", "The energies of the metals with a U, and of O₂, F₂ and Cl₂, each have a shift that is fitted to measured formation enthalpies.", "A label such as O1 counts that element's sites, in the structure's order.", "Our list of phases has no other structure of this formula, so none was compared.", "Few compounds of Pa have been made, so a missing competing phase is likelier than usual.", "Actinium and protactinium have no stable isotopes, so this crystal is radioactive.", "Its gap is called direct or indirect in the zone of the magnetic cell, which is twice as large as the crystal's primitive cell and folds its bands.", "In our tests on oxides, the gap in r²SCAN with a U missed measured ones by 0.5 eV on average, and was about as often too wide as too narrow.", "r²SCAN+U can choose the wrong magnetic order, or give one to a crystal that really has none."], "caution": "Some of these results are doubtful; see the notes after them.", "values": {"formation_energy_eV_per_atom": -3.215, "energy_above_hull_meV_per_atom": 124, "band_gap_eV": 2.84, "gap_is_direct": true, "least_direct_gap_eV": 2.84, "density_g_per_cm3": 7.74, "volume_Å3_per_atom": 16.01, "magnetic_order": "antiferromagnetic", "kind_of_order_is_decided_in_this_method": true, "net_moment_μB_per_formula_unit": 0.0, "formation_energy_with_spin_orbit_eV_per_atom": -3.228, "band_gap_with_spin_orbit_eV": 2.75, "dimensions_of_bonding": 3, "is_polar": false, "nearest_neighbours_Å": {"Co–O": 1.97, "Pa–O": 2.16, "Ac–O": 2.47}, "neighbours": {"Co": "4 O (2 at 1.97 and 2 at 1.99 Å) [CoO₄ tetrahedron, angles 98 to 120°]", "Ac": "9 O (5 at 2.47 to 2.58, 2 at 3.00 and 2 at 3.40 Å) and 1 Co at 3.38 Å", "Pa": "6 O (2 at 2.16, 2 at 2.17 and 2 at 2.19 Å) [PaO₆ octahedron, angles 82 to 98°]", "O1": "2 Pa at 2.16 Å (130° apart) and 1 Ac at 2.47 Å", "O2": "1 Co at 1.97 Å, 1 Pa at 2.19 Å and 2 Ac at 2.58 and 3.00 Å", "O3": "1 Co at 1.99 Å, 1 Pa at 2.17 Å and 2 Ac at 2.56 and 3.40 Å"}, "shortest_distances_of_other_pairs_Å": {"Ac–Pa": 3.72, "Co–Pa": 3.72, "Pa–Pa": 3.92}, "lowest_mixture_of_other_formulas": [{"formula": "AcPaO4", "space_group": "R-3m", "share_of_atoms": 0.75, "formation_energy_eV_per_atom": -4.041, "structure_is_from": "Alexandria"}, {"formula": "CoO", "space_group": "P6_3mc", "share_of_atoms": 0.25, "formation_energy_eV_per_atom": -1.233, "structure_is_from": "the Materials Project"}], "energy_above_that_mixture_meV_per_atom": 124}, "structure": {"cell": {"a": 7.035, "b": 9.926, "c": 7.844, "beta": 110.74}, "sites": [["Co", "4e", 0, 0.3189, 0.25], ["Ac", "4e", 0, 0.659, 0.25], ["Pa", "4a", 0, 0, 0], ["O", "4e", 0, 0.9083, 0.25], ["O", "8f", 0.1128, 0.1989, 0.1102], ["O", "8f", 0.181, 0.45, 0.4254]], "relaxed_in": "r²SCAN+U (U = 2.3 eV on Co)", "before_relaxation": {"source": "a calculated one from the Alexandria database", "space_group": "C2/c", "cell": {"a": 7.16, "b": 9.957, "c": 7.966, "beta": 112.25}, "sites": [["Co", "4e", 0, 0.3187, 0.25], ["Ac", "4e", 0, 0.6628, 0.25], ["Pa", "4a", 0, 0, 0], ["O", "4e", 0, 0.9112, 0.25], ["O", "8f", 0.1102, 0.2015, 0.108], ["O", "8f", 0.1831, 0.4536, 0.418]]}}, "notes_on_the_results": {"notes": ["Through its 4 O, Co shares edges with 3 Ac, and corners with 2 Ac and 4 Pa. Through its 9 O, Ac shares edges with 3 Co, 4 Ac and 4 Pa, and corners with 2 Co and 2 Pa. Through its 6 O, Pa shares edges with 4 Ac, and corners with 4 Co, 2 Ac and 2 Pa (Pa–O–Pa 130°).", "The formation energy is relative to Co's fitted energy, fcc Ac, tetragonal Pa and O₂'s fitted energy.", "The CoO in the mixture lies 4 meV per atom below its usual form, which is in space group Fm-3m (COD 1533087).", "Occupations of the d shells' natural orbitals, out of 1 for each spin, with U = 2.3 eV on Co: Co, majority 1.00, 0.99 × 4 and minority 0.99 × 2, 0.12, 0.10, 0.09.", "The electrons with a U may settle in several states, and this is the lowest that a search found in this cell."]}, "run_times": {"relaxation_and_ground_state": ["The learned potential PET-OMat, first guess at the structure, which DFT may not use (16 atoms): 8 s on 4 vCPUs (Intel Xeon).", "r²SCAN+U single point, 14 runs: from 20 s (16 atoms, 24 k-points, light settings) to 3.3 min (32 atoms, 12 k-points, spin-polarised, light settings) on 4 vCPUs (Intel Xeon), summing to 19 min.", "r²SCAN+U single point, 9 runs (spin-polarised): from 24 s (32 atoms, 12 k-points, light settings) to 2.1 min (32 atoms, 80 k-points) on 16 vCPUs (Intel Xeon), summing to 9.4 min.", "r²SCAN+U search for the lowest filling of the orbitals, 2 runs (spin-polarised, light settings): 70 s (16 atoms, 12 k-points) and 79 s (32 atoms, 6 k-points) on 4 vCPUs (Intel Xeon).", "r²SCAN+U relaxation (16 atoms, 45 k-points, spin-polarised, 10 steps): 2.7 min on 16 vCPUs (Intel Xeon).", "r²SCAN+U single point with band energies, 3 runs (32 atoms, spin-polarised): from 52 s (12 k-points, bands at 13 k-points) to 2.5 min (80 k-points, bands at 5 k-points) on 16 vCPUs, summing to 5.2 min.", "r²SCAN+U+SOC single point with band energies (32 atoms, 12 k-points, bands at 13 k-points): 10 min on 16 vCPUs (Intel Xeon).", "Together these used 8.9 vCPU-hours."]}}